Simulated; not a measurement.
{"material": "amorphous B₁O₀.₉₁N₀.₃₉ on Si", "family": "amorphous insulators on silicon, germanium and other cubic channels", "design": {"channel": "Si", "host": "B", "guest": null, "share": 0.2, "nitrogen": 0.3}, "what": "one periodic stack of amorphous B₁O₀.₉₁N₀.₃₉ and Si(001), with two interfaces", "formula": "B69N31O73Si88", "method": "A stack is periodic, with two abrupt interfaces on Si(001), and has no native oxide, interlayer, hydrogen or fixed charge. The insulator has just enough extra anions to take the electrons of the faces' cut bonds. The insulator was melted and quenched between the faces by the learned potential PET-MAD, with every mass set to 25 u, under restraints that keep the channel whole, its back bonds free of anions, the anions apart and the film unpolarised. Then r²SCAN relaxed it for up to about eight steps at one k-point, with the channel's inner planes held, and lined up the two sides by the potentials at their atoms. The insulator's edges are medians over 6 cells of the glass alone, which PET-MAD quenched and r²SCAN relaxed. They are from PBE0 with 1/ε∞ of exact exchange, in one snapshot of PET-MAD's zero-point and 300 K vibrations. The channel's edges are HSE06's at r²SCAN's lattice, with the valence edge raised as spin–orbit coupling raises r²SCAN's. The code is our DFT code, but for the channel's lattice and spin–orbit shift and the glass's ε∞, which are VASP's.", "check_against_measurements": {"summary": "This method failed its check, against internal photoemission from one group on 12 channels and photoemission from seven groups on silicon. Between channels, a change in the insulator's conduction edge over the channel's valence edge was 0.68 eV off (root mean square), where 0.5 was allowed and predicting no change gives 0.70. A change of insulator was 0.69 eV off for electrons, against 0.64, and 0.87 for holes, against 0.92. Without silica, both were about twice as far off as predicting no change. Against internal photoemission, the conduction edges of insulators other than silica lay 0.5 eV too low on silicon, on average, and 0.5 eV too high on germanium. Barriers for holes were 0.7 eV too high on average, and Al₂O₃'s and HfO₂'s on silicon 0.9 to 2.3 eV too high. Nine of the alloy channels weren't compared, SiGe among them. The channel's gap, which the barrier for electrons subtracts, is unchecked, as are the density, the permittivity and the bonds.", "properties": {}}, "caveats": ["The potential feels no long-range field, and it sets where the ions near the interface end up, and so the interface's dipole. Melting eight pairs again in r²SCAN moved their mean barriers by up to 0.7 eV, and the standard errors leave that out.", "A stack has a gap if r²SCAN gives it over 0.3 eV at its one k-point. The others are averaged in, and the mean is unsound if they are the majority.", "By our own rule, a cell is partly crystallised if its cations' strongest Bragg peak is over half a perfect crystal's. Glassy ones have 0.15 to 0.4 of it, and some lie between.", "The hybrid's gaps of these glasses can miss those of real films by about 2 eV either way. Silica's is 9.9 eV against a measured 8.9 (Afanas'ev and Stesmans, 2000)."], "this_stack": {"electron_barrier_ev": 3.587, "hole_barrier_ev": 3.399, "r2scan_gap_at_one_k_point_ev": 0.21}, "mean_of_all_stacks": {"electron_barrier_ev": 3.81, "hole_barrier_ev": 3.181, "percent_with_a_gap": 50.0}, "partly_crystallised": false, "strongest_bragg_peak_of_the_cations": 0.143, "mean_atom_of_the_channel_faces": {"bonds_to_insulator_anions": 1.75, "bonds_to_insulator_cations": 0.062, "bonds_along_the_face": 0.125, "share_with_under_four_bonds": 0.062}, "largest_force_left_ev_angstrom": 0.105, "quench_ps": 13.8, "structure_from_learned_potential": {"lattice_angstrom": [[10.88, 0.0, 0.0], [0.0, 10.88, 0.0], [0.0, 0.0, 34.084]], "sites_fractional": [["Si", 0.0109, 0.0129, 0.4017], ["Si", 0.2273, 0.2156, 0.4014], ["Si", 0.9497, 0.4602, 0.3912], ["Si", 0.2383, 0.7362, 0.4031], ["Si", 0.5223, 0.0132, 0.3995], ["Si", 0.8073, 0.2936, 0.3929], ["Si", 0.5346, 0.5241, 0.3849], ["Si", 0.7355, 0.725, 0.3943], ["Si", 0.1244, 0.3686, 0.3617], ["Si", 0.3729, 0.1168, 0.3602], ["Si", 0.1232, 0.8703, 0.3609], ["Si", 0.3665, 0.6254, 0.3585], ["Si", 0.6349, 0.3622, 0.356], ["Si", 0.8836, 0.1252, 0.3576], ["Si", 0.6242, 0.8721, 0.3586], ["Si", 0.8727, 0.62, 0.3536], ["Si", 0.0046, 0.2504, 0.3181], ["Si", 0.2481, 0.9946, 0.3199], ["Si", 0.0014, 0.7515, 0.3189], ["Si", 0.2463, 0.494, 0.3202], ["Si", 0.4944, 0.2446, 0.3196], ["Si", 0.7507, 0.0004, 0.3199], ["Si", 0.4983, 0.7497, 0.3191], ["Si", 0.7459, 0.4987, 0.3158], ["Si", 0.125, 0.125, 0.2793], ["Si", 0.375, 0.375, 0.2793], ["Si", 0.125, 0.625, 0.2793], ["Si", 0.375, 0.875, 0.2793], ["Si", 0.625, 0.125, 0.2793], ["Si", 0.875, 0.375, 0.2793], ["Si", 0.625, 0.625, 0.2793], ["Si", 0.875, 0.875, 0.2793], ["Si", 0.0, 0.0, 0.2394], ["Si", 0.25, 0.25, 0.2394], ["Si", 0.0, 0.5, 0.2394], ["Si", 0.25, 0.75, 0.2394], ["Si", 0.5, 0.0, 0.2394], ["Si", 0.75, 0.25, 0.2394], ["Si", 0.5, 0.5, 0.2394], ["Si", 0.75, 0.75, 0.2394], ["Si", 0.125, 0.375, 0.1995], ["Si", 0.375, 0.125, 0.1995], ["Si", 0.125, 0.875, 0.1995], ["Si", 0.375, 0.625, 0.1995], ["Si", 0.625, 0.375, 0.1995], ["Si", 0.875, 0.125, 0.1995], ["Si", 0.625, 0.875, 0.1995], ["Si", 0.875, 0.625, 0.1995], ["Si", 0.0, 0.25, 0.1596], ["Si", 0.25, 0.0, 0.1596], ["Si", 0.0, 0.75, 0.1596], ["Si", 0.25, 0.5, 0.1596], ["Si", 0.5, 0.25, 0.1596], ["Si", 0.75, 0.0, 0.1596], ["Si", 0.5, 0.75, 0.1596], ["Si", 0.75, 0.5, 0.1596], ["Si", 0.125, 0.125, 0.1197], ["Si", 0.375, 0.375, 0.1197], ["Si", 0.125, 0.625, 0.1197], ["Si", 0.375, 0.875, 0.1197], ["Si", 0.625, 0.125, 0.1197], ["Si", 0.875, 0.375, 0.1197], ["Si", 0.625, 0.625, 0.1197], ["Si", 0.875, 0.875, 0.1197], ["Si", 0.0022, 0.9991, 0.0759], ["Si", 0.2484, 0.2466, 0.0799], ["Si", 0.0011, 0.5005, 0.0815], ["Si", 0.2485, 0.7534, 0.0804], ["Si", 0.498, 0.004, 0.0788], ["Si", 0.7465, 0.2536, 0.0773], ["Si", 0.5042, 0.5021, 0.0801], ["Si", 0.7515, 0.7522, 0.0766], ["Si", 0.1211, 0.3735, 0.0425], ["Si", 0.3735, 0.1298, 0.0378], ["Si", 0.1414, 0.8762, 0.0352], ["Si", 0.3796, 0.6324, 0.0431], ["Si", 0.6291, 0.3916, 0.0364], ["Si", 0.8746, 0.1312, 0.0364], ["Si", 0.6172, 0.879, 0.0374], ["Si", 0.8914, 0.6255, 0.0392], ["Si", 0.9792, 0.284, 0.9968], ["Si", 0.286, 0.9829, 0.9919], ["Si", 0.0506, 0.7121, 0.9976], ["Si", 0.2606, 0.4947, 0.0073], ["Si", 0.468, 0.2915, 0.0007], ["Si", 0.747, 0.0007, 0.9964], ["Si", 0.4808, 0.7589, 0.9962], ["Si", 0.7906, 0.4922, 0.9954], ["N", 0.3166, 0.9634, 0.9105], ["N", 0.4694, 0.2767, 0.8256], ["B", 0.6256, 0.3318, 0.5917], ["B", 0.0202, 0.9714, 0.7724], ["O", 0.7515, 0.5969, 0.9637], ["O", 0.1932, 0.0347, 0.6708], ["B", 0.5058, 0.062, 0.4788], ["O", 0.9401, 0.8458, 0.5382], ["B", 0.7554, 0.3507, 0.4736], ["O", 0.5751, 0.2816, 0.7575], ["O", 0.0917, 0.2261, 0.5729], ["B", 0.8173, 0.8513, 0.5269], ["B", 0.7407, 0.837, 0.5946], ["O", 0.4227, 0.333, 0.4942], ["O", 0.1037, 0.9988, 0.9324], ["B", 0.1887, 0.9538, 0.6387], ["B", 0.1741, 0.4585, 0.508], ["O", 0.8123, 0.8237, 0.8612], ["B", 0.1914, 0.6121, 0.9402], ["N", 0.3904, 0.8706, 0.9727], ["O", 0.5442, 0.9521, 0.7177], ["N", 0.422, 0.1297, 0.7841], ["B", 0.3286, 0.2043, 0.8923], ["N", 0.8957, 0.9492, 0.9228], ["B", 0.6217, 0.3752, 0.9109], ["B", 0.9445, 0.8179, 0.7214], ["B", 0.2141, 0.2536, 0.5757], ["B", 0.2789, 0.0263, 0.5754], ["B", 0.1008, 0.9423, 0.8385], ["B", 0.5436, 0.72, 0.921], ["O", 0.3392, 0.8306, 0.4212], ["B", 0.5984, 0.7512, 0.5444], ["B", 0.4317, 0.6606, 0.6862], ["O", 0.8275, 0.0725, 0.6484], ["O", 0.4342, 0.6516, 0.6461], ["O", 0.3806, 0.5419, 0.5892], ["B", 0.9108, 0.8665, 0.9557], ["B", 0.3971, 0.1653, 0.8259], ["B", 0.6481, 0.3626, 0.7357], ["O", 0.186, 0.0027, 0.6025], ["B", 0.0899, 0.4207, 0.8777], ["B", 0.2296, 0.0423, 0.9357], ["B", 0.3016, 0.9925, 0.8701], ["N", 0.2187, 0.618, 0.9042], ["O", 0.6191, 0.3573, 0.6966], ["O", 0.149, 0.5505, 0.7182], ["B", 0.8106, 0.7183, 0.8401], ["O", 0.0602, 0.093, 0.7706], ["O", 0.3612, 0.5851, 0.7086], ["O", 0.6114, 0.4538, 0.9404], ["N", 0.1637, 0.6382, 0.4291], ["O", 0.0729, 0.2261, 0.9641], ["O", 0.0309, 0.999, 0.8657], ["O", 0.9593, 0.5486, 0.6871], ["B", 0.3839, 0.8876, 0.4547], ["B", 0.7344, 0.9193, 0.8539], ["O", 0.7897, 0.7737, 0.4348], ["B", 0.3148, 0.3106, 0.4765], ["O", 0.6649, 0.9161, 0.8194], ["B", 0.7778, 0.0104, 0.917], ["O", 0.3591, 0.3933, 0.9861], ["B", 0.8072, 0.7728, 0.6608], ["O", 0.0231, 0.7226, 0.7262], ["O", 0.8892, 0.1923, 0.5939], ["O", 0.344, 0.8664, 0.4909], ["O", 0.3318, 0.9311, 0.5579], ["N", 0.5326, 0.6696, 0.9597], ["O", 0.789, 0.8859, 0.491], ["N", 0.3087, 0.1591, 0.5701], ["O", 0.2541, 0.3683, 0.5849], ["B", 0.0012, 0.7955, 0.5669], ["B", 0.8913, 0.1688, 0.6329], ["O", 0.8352, 0.8792, 0.9872], ["N", 0.4773, 0.9786, 0.4462], ["B", 0.2938, 0.4757, 0.5687], ["B", 0.6953, 0.543, 0.5532], ["B", 0.3601, 0.1376, 0.7512], ["B", 0.9854, 0.2361, 0.6947], ["B", 0.2234, 0.5888, 0.8638], ["O", 0.9593, 0.9256, 0.7408], ["N", 0.741, 0.4336, 0.7518], ["O", 0.791, 0.4422, 0.6614], ["O", 0.6449, 0.3104, 0.6315], ["B", 0.957, 0.4626, 0.4747], ["N", 0.9283, 0.952, 0.4361], ["N", 0.6426, 0.3876, 0.4884], ["O", 0.9678, 0.4306, 0.8676], ["O", 0.2223, 0.6294, 0.6261], ["N", 0.3369, 0.1169, 0.8586], ["B", 0.4865, 0.3362, 0.8628], ["O", 0.1205, 0.1154, 0.4128], ["O", 0.9439, 0.3893, 0.5691], ["B", 0.6355, 0.176, 0.9449], ["O", 0.2058, 0.3424, 0.4941], ["B", 0.8439, 0.8754, 0.4531], ["O", 0.5858, 0.4034, 0.8723], ["B", 0.6389, 0.5857, 0.9428], ["N", 0.1639, 0.6024, 0.9795], ["O", 0.6177, 0.024, 0.6561], ["O", 0.6049, 0.6259, 0.5463], ["N", 0.5309, 0.2633, 0.5738], ["O", 0.3987, 0.3089, 0.8909], ["O", 0.6284, 0.62, 0.4047], ["N", 0.755, 0.265, 0.4393], ["B", 0.0148, 0.9841, 0.9064], ["B", 0.2232, 0.2772, 0.7155], ["O", 0.7251, 0.0139, 0.8797], ["O", 0.6396, 0.1086, 0.4058], ["O", 0.9973, 0.7741, 0.9566], ["O", 0.2876, 0.3822, 0.7115], ["O", 0.475, 0.0286, 0.5155], ["O", 0.8841, 0.6255, 0.8526], ["N", 0.0641, 0.7507, 0.5944], ["B", 0.2635, 0.5079, 0.7126], ["B", 0.8335, 0.4478, 0.565], ["B", 0.9773, 0.2731, 0.579], ["B", 0.8189, 0.4573, 0.7785], ["B", 0.5237, 0.0012, 0.6815], ["O", 0.9125, 0.1761, 0.7224], ["O", 0.5359, 0.2023, 0.9681], ["B", 0.7338, 0.9936, 0.6474], ["O", 0.6628, 0.2548, 0.9151], ["O", 0.6333, 0.6515, 0.9037], ["N", 0.5663, 0.1772, 0.4703], ["B", 0.5477, 0.8301, 0.7292], ["B", 0.0422, 0.6084, 0.7103], ["O", 0.479, 0.8175, 0.9061], ["O", 0.188, 0.8323, 0.6475], ["B", 0.1575, 0.7368, 0.6222], ["O", 0.173, 0.4759, 0.8525], ["O", 0.4086, 0.0316, 0.6685], ["N", 0.708, 0.0627, 0.9499], ["N", 0.2664, 0.6726, 0.8345], ["B", 0.396, 0.8801, 0.9298], ["O", 0.5972, 0.7975, 0.7637], ["N", 0.7215, 0.819, 0.5566], ["B", 0.3018, 0.0712, 0.6852], ["O", 0.0439, 0.9037, 0.8043], ["O", 0.8711, 0.3854, 0.4884], ["O", 0.8012, 0.6535, 0.6508], ["O", 0.3077, 0.2613, 0.4388], ["B", 0.2566, 0.7889, 0.8386], ["N", 0.0942, 0.2608, 0.7185], ["B", 0.1453, 0.2573, 0.9331], ["O", 0.9081, 0.4758, 0.8026], ["B", 0.849, 0.5489, 0.6686], ["B", 0.5465, 0.302, 0.4869], ["N", 0.9591, 0.5223, 0.4363], ["O", 0.2475, 0.5184, 0.5345], ["O", 0.8223, 0.5648, 0.5474], ["N", 0.8797, 0.3816, 0.9787], ["O", 0.8495, 0.8205, 0.6946], ["B", 0.429, 0.2068, 0.5713], ["N", 0.2434, 0.1761, 0.9229], ["N", 0.7568, 0.8641, 0.6325], ["N", 0.7038, 0.4231, 0.5724], ["B", 0.3463, 0.6073, 0.6211], ["B", 0.5088, 0.2444, 0.7873], ["B", 0.6545, 0.1801, 0.4396], ["N", 0.3033, 0.1615, 0.7175], ["O", 0.5015, 0.8136, 0.5353], ["B", 0.079, 0.5745, 0.4505], ["B", 0.6848, 0.3744, 0.663], ["N", 0.0705, 0.5155, 0.4899], ["N", 0.233, 0.9139, 0.842], ["O", 0.5095, 0.7453, 0.7022], ["B", 0.0247, 0.1721, 0.7425], ["O", 0.9672, 0.2412, 0.6557], ["B", 0.9198, 0.5123, 0.8421], ["B", 0.6668, 0.8114, 0.7967], ["O", 0.1213, 0.3579, 0.9102], ["O", 0.7421, 0.7131, 0.806], ["B", 0.4132, 0.9131, 0.5248]]}, "structure_after_r2scan": {"lattice_angstrom": [[10.88, 0.0, 0.0], [0.0, 10.88, 0.0], [0.0, 0.0, 34.084]], "sites_fractional": [["Si", 0.0112, 0.0199, 0.4048], ["Si", 0.2253, 0.2205, 0.4003], ["Si", 0.951, 0.4651, 0.3922], ["Si", 0.2389, 0.7428, 0.4065], ["Si", 0.5218, 0.02, 0.401], ["Si", 0.8081, 0.2996, 0.3948], ["Si", 0.5383, 0.5313, 0.3875], ["Si", 0.7382, 0.7296, 0.3961], ["Si", 0.1225, 0.3719, 0.3618], ["Si", 0.3737, 0.1207, 0.3608], ["Si", 0.1228, 0.8745, 0.3615], ["Si", 0.366, 0.6288, 0.36], ["Si", 0.6343, 0.366, 0.3568], ["Si", 0.8813, 0.1272, 0.3584], ["Si", 0.6234, 0.875, 0.3608], ["Si", 0.8731, 0.6237, 0.3546], ["Si", 0.0037, 0.2505, 0.3187], ["Si", 0.2489, 0.9965, 0.3205], ["Si", 0.0025, 0.7531, 0.3193], ["Si", 0.2474, 0.4959, 0.3208], ["Si", 0.4955, 0.2469, 0.3198], ["Si", 0.7504, 0.0001, 0.3206], ["Si", 0.4996, 0.751, 0.3201], ["Si", 0.7474, 0.5015, 0.3167], ["Si", 0.125, 0.125, 0.2793], ["Si", 0.375, 0.375, 0.2793], ["Si", 0.125, 0.625, 0.2793], ["Si", 0.375, 0.875, 0.2793], ["Si", 0.625, 0.125, 0.2793], ["Si", 0.875, 0.375, 0.2793], ["Si", 0.625, 0.625, 0.2793], ["Si", 0.875, 0.875, 0.2793], ["Si", 0.0, 0.0, 0.2394], ["Si", 0.25, 0.25, 0.2394], ["Si", 0.0, 0.5, 0.2394], ["Si", 0.25, 0.75, 0.2394], ["Si", 0.5, 0.0, 0.2394], ["Si", 0.75, 0.25, 0.2394], ["Si", 0.5, 0.5, 0.2394], ["Si", 0.75, 0.75, 0.2394], ["Si", 0.125, 0.375, 0.1995], ["Si", 0.375, 0.125, 0.1995], ["Si", 0.125, 0.875, 0.1995], ["Si", 0.375, 0.625, 0.1995], ["Si", 0.625, 0.375, 0.1995], ["Si", 0.875, 0.125, 0.1995], ["Si", 0.625, 0.875, 0.1995], ["Si", 0.875, 0.625, 0.1995], ["Si", 0.0, 0.25, 0.1596], ["Si", 0.25, 0.0, 0.1596], ["Si", 0.0, 0.75, 0.1596], ["Si", 0.25, 0.5, 0.1596], ["Si", 0.5, 0.25, 0.1596], ["Si", 0.75, 0.0, 0.1596], ["Si", 0.5, 0.75, 0.1596], ["Si", 0.75, 0.5, 0.1596], ["Si", 0.125, 0.125, 0.1197], ["Si", 0.375, 0.375, 0.1197], ["Si", 0.125, 0.625, 0.1197], ["Si", 0.375, 0.875, 0.1197], ["Si", 0.625, 0.125, 0.1197], ["Si", 0.875, 0.375, 0.1197], ["Si", 0.625, 0.625, 0.1197], ["Si", 0.875, 0.875, 0.1197], ["Si", 0.0029, 0.9968, 0.0769], ["Si", 0.2503, 0.2433, 0.0808], ["Si", 0.9999, 0.4999, 0.0821], ["Si", 0.2485, 0.752, 0.0815], ["Si", 0.4986, 0.0024, 0.0792], ["Si", 0.7481, 0.2516, 0.0782], ["Si", 0.5051, 0.5004, 0.081], ["Si", 0.7506, 0.7524, 0.0776], ["Si", 0.1224, 0.3715, 0.0451], ["Si", 0.3714, 0.1244, 0.0387], ["Si", 0.1403, 0.8737, 0.0368], ["Si", 0.3781, 0.6286, 0.0451], ["Si", 0.628, 0.3858, 0.0384], ["Si", 0.8731, 0.1258, 0.038], ["Si", 0.6151, 0.8743, 0.038], ["Si", 0.8906, 0.6277, 0.041], ["Si", 0.9816, 0.2787, 0.001], ["Si", 0.2819, 0.9775, 0.9936], ["Si", 0.0519, 0.708, 1.0], ["Si", 0.2612, 0.4898, 0.0096], ["Si", 0.4687, 0.2847, 0.0028], ["Si", 0.7483, 0.9938, 0.9981], ["Si", 0.4763, 0.7526, 0.998], ["Si", 0.7835, 0.491, 0.9992], ["N", 0.3086, 0.9535, 0.9128], ["N", 0.4553, 0.2711, 0.8271], ["B", 0.5665, 0.3702, 0.5894], ["B", 0.9974, 0.9081, 0.7766], ["O", 0.7428, 0.5896, 0.9663], ["O", 0.2195, 0.0497, 0.6565], ["B", 0.4845, 0.0922, 0.4773], ["O", 0.9362, 0.8126, 0.5363], ["B", 0.7495, 0.3682, 0.4735], ["O", 0.5367, 0.2868, 0.7557], ["O", 0.0384, 0.2501, 0.574], ["B", 0.8169, 0.8474, 0.5277], ["B", 0.7321, 0.8538, 0.5965], ["O", 0.4131, 0.3722, 0.4879], ["O", 0.0957, 0.9965, 0.9346], ["B", 0.1578, 0.9718, 0.6308], ["B", 0.1632, 0.4847, 0.507], ["O", 0.8063, 0.7858, 0.867], ["B", 0.1946, 0.6105, 0.9434], ["N", 0.3858, 0.8643, 0.9752], ["O", 0.5404, 0.8783, 0.7328], ["N", 0.4038, 0.1238, 0.7862], ["B", 0.323, 0.196, 0.8945], ["N", 0.8926, 0.9377, 0.9244], ["B", 0.6165, 0.3637, 0.9123], ["B", 0.9084, 0.7678, 0.724], ["B", 0.1598, 0.2818, 0.5762], ["B", 0.2369, 0.0555, 0.5713], ["B", 0.0966, 0.9203, 0.8411], ["B", 0.5332, 0.7076, 0.9233], ["O", 0.3412, 0.8352, 0.4246], ["B", 0.5838, 0.7946, 0.5462], ["B", 0.3809, 0.6043, 0.7022], ["O", 0.7543, 0.0926, 0.6429], ["O", 0.3899, 0.582, 0.6627], ["O", 0.319, 0.5701, 0.5978], ["B", 0.9115, 0.8592, 0.9576], ["B", 0.3852, 0.1575, 0.8281], ["B", 0.6114, 0.3712, 0.7353], ["O", 0.1376, 0.0126, 0.594], ["B", 0.0898, 0.4116, 0.8817], ["B", 0.2227, 0.0358, 0.9373], ["B", 0.295, 0.9828, 0.8723], ["N", 0.2304, 0.6197, 0.9083], ["O", 0.5748, 0.3795, 0.697], ["O", 0.0876, 0.4815, 0.7118], ["B", 0.7981, 0.6729, 0.8499], ["O", 0.0459, 0.0207, 0.765], ["O", 0.2924, 0.5495, 0.7244], ["O", 0.6083, 0.4416, 0.9424], ["N", 0.1577, 0.6531, 0.4333], ["O", 0.073, 0.224, 0.9678], ["O", 0.0298, 0.9859, 0.8672], ["O", 0.9312, 0.5436, 0.6703], ["B", 0.3817, 0.9004, 0.4573], ["B", 0.719, 0.874, 0.8599], ["O", 0.7979, 0.7811, 0.4356], ["B", 0.305, 0.3402, 0.472], ["O", 0.6369, 0.8565, 0.8292], ["B", 0.7712, 0.991, 0.9185], ["O", 0.3599, 0.3879, 0.9895], ["B", 0.7733, 0.7626, 0.6605], ["O", 0.9899, 0.6723, 0.7241], ["O", 0.8348, 0.2196, 0.594], ["O", 0.3418, 0.8819, 0.4938], ["O", 0.3098, 0.967, 0.5578], ["N", 0.5232, 0.6566, 0.9623], ["O", 0.7895, 0.8916, 0.4927], ["N", 0.256, 0.1901, 0.5682], ["O", 0.1926, 0.3973, 0.5876], ["B", 0.9939, 0.7617, 0.5654], ["B", 0.8399, 0.1744, 0.6306], ["O", 0.8388, 0.8738, 0.9901], ["N", 0.4702, 0.9949, 0.4478], ["B", 0.2502, 0.5002, 0.5729], ["B", 0.6525, 0.5775, 0.5519], ["B", 0.3437, 0.1114, 0.7532], ["B", 0.9585, 0.1802, 0.6919], ["B", 0.2267, 0.5869, 0.868], ["O", 0.9139, 0.8513, 0.7533], ["N", 0.7094, 0.4311, 0.7532], ["O", 0.7498, 0.4354, 0.6595], ["O", 0.5721, 0.3479, 0.6297], ["B", 0.9472, 0.4801, 0.4767], ["N", 0.9329, 0.9632, 0.4407], ["N", 0.6351, 0.4098, 0.4852], ["O", 0.9719, 0.3886, 0.8685], ["O", 0.1971, 0.6662, 0.6477], ["N", 0.3297, 0.1075, 0.8614], ["B", 0.4789, 0.3281, 0.8643], ["O", 0.1221, 0.1193, 0.4144], ["O", 0.8928, 0.4166, 0.5716], ["B", 0.6337, 0.1643, 0.9465], ["O", 0.1947, 0.3774, 0.4874], ["B", 0.8464, 0.8824, 0.4552], ["O", 0.581, 0.3915, 0.8739], ["B", 0.6297, 0.5749, 0.945], ["N", 0.1648, 0.5981, 0.9829], ["O", 0.6007, 0.9946, 0.6781], ["O", 0.5687, 0.6695, 0.5461], ["N", 0.4735, 0.3053, 0.5695], ["O", 0.395, 0.2996, 0.8935], ["O", 0.6326, 0.6244, 0.4083], ["N", 0.7522, 0.2753, 0.441], ["B", 0.0105, 0.9742, 0.9076], ["B", 0.1935, 0.2276, 0.717], ["O", 0.711, 0.9772, 0.8829], ["O", 0.6409, 0.1125, 0.4084], ["O", 0.9985, 0.7672, 0.9588], ["O", 0.2478, 0.3386, 0.7198], ["O", 0.4371, 0.0738, 0.5134], ["O", 0.8785, 0.583, 0.8612], ["N", 0.0496, 0.7171, 0.5952], ["B", 0.2076, 0.4598, 0.7185], ["B", 0.784, 0.4751, 0.5645], ["B", 0.9244, 0.2988, 0.5797], ["B", 0.7726, 0.4338, 0.785], ["B", 0.5107, 0.9387, 0.6992], ["O", 0.8951, 0.0931, 0.7151], ["O", 0.5376, 0.1924, 0.9714], ["B", 0.6975, 0.9899, 0.6538], ["O", 0.66, 0.244, 0.917], ["O", 0.6238, 0.6393, 0.9061], ["N", 0.55, 0.2035, 0.4675], ["B", 0.5169, 0.7595, 0.7446], ["B", 0.0034, 0.5684, 0.7016], ["O", 0.4717, 0.8065, 0.9088], ["O", 0.1188, 0.8629, 0.6458], ["B", 0.1206, 0.7471, 0.6278], ["O", 0.1626, 0.4807, 0.8576], ["O", 0.3915, 0.9515, 0.6868], ["N", 0.7066, 0.0515, 0.9515], ["N", 0.2773, 0.6623, 0.8377], ["B", 0.3882, 0.8707, 0.9317], ["O", 0.557, 0.7196, 0.7797], ["N", 0.7198, 0.8379, 0.5585], ["B", 0.2989, 0.0348, 0.6862], ["O", 0.0339, 0.8618, 0.8111], ["O", 0.8618, 0.4026, 0.4905], ["O", 0.7548, 0.6486, 0.646], ["O", 0.301, 0.2729, 0.4375], ["B", 0.2612, 0.7786, 0.8399], ["N", 0.067, 0.1964, 0.7162], ["B", 0.1458, 0.2545, 0.9364], ["O", 0.849, 0.4223, 0.8137], ["B", 0.8113, 0.5418, 0.6594], ["B", 0.5334, 0.3308, 0.4822], ["N", 0.9555, 0.5291, 0.4372], ["O", 0.2383, 0.5331, 0.5351], ["O", 0.7803, 0.5907, 0.5461], ["N", 0.8785, 0.3797, 0.9874], ["O", 0.8194, 0.7893, 0.6963], ["B", 0.3758, 0.2411, 0.5671], ["N", 0.2389, 0.1701, 0.9254], ["N", 0.7343, 0.8686, 0.636], ["N", 0.6528, 0.4586, 0.572], ["B", 0.2999, 0.6037, 0.6355], ["B", 0.4832, 0.2449, 0.7873], ["B", 0.6471, 0.1938, 0.4399], ["N", 0.2837, 0.1205, 0.7192], ["O", 0.505, 0.8826, 0.5416], ["B", 0.0671, 0.5911, 0.4529], ["B", 0.6308, 0.392, 0.6613], ["N", 0.0526, 0.5439, 0.4942], ["N", 0.23, 0.902, 0.8437], ["O", 0.4626, 0.6837, 0.7182], ["B", 0.0054, 0.0941, 0.736], ["O", 0.9318, 0.2163, 0.6554], ["B", 0.8999, 0.4673, 0.8483], ["B", 0.6361, 0.7463, 0.8094], ["O", 0.1275, 0.3619, 0.9161], ["O", 0.7177, 0.6542, 0.8193], ["B", 0.3962, 0.952, 0.526]]}, "definitions": "The barrier for holes is the channel's valence edge less the insulator's, and that for electrons is the insulator's conduction edge less the channel's. By our own rule, the glass's valence edge passes over one filled level for every 20 anions, which in oxides usually puts it 0.2 to 0.7 eV under the highest, and with nitrogen can put it further. Its conduction edge passes over up to as many empty levels that are spread over fewer than ten atoms.", "run_times": ["r²SCAN and HSE06 on the channel's crystal in our DFT code (8 atoms): 26 s on 16 vCPUs (Intel Xeon).", "melt, quench and vibrations of the glass with PET-MAD, 6 runs (136 atoms): 3,403 to 3,578 s each on 4 vCPUs (AMD EPYC).", "r²SCAN relaxation of the glass in our DFT code, 6 runs (136 atoms): 225 to 454 s each on 16 vCPUs (AMD EPYC).", "levels of the glass in our DFT code, once with HSE06 and twice with dielectric-dependent PBE0, 6 runs (136 atoms): 219 to 426 s each on 16 vCPUs (AMD EPYC, Intel Xeon).", "melt and quench of the insulator on the channel with PET-MAD, 10 runs (261 atoms): 1,593 to 4,394 s each on 16 vCPUs (AMD EPYC).", "r²SCAN relaxation of the stack in our DFT code, 10 runs (261 atoms): 129 to 452 s each on 16 vCPUs (AMD EPYC, Intel Xeon)."]}